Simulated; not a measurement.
{"formula": "Li2Cr2PaO7", "space_group": "Cm", "property": "refractive index and optical absorption", "method": {"name": "r²SCAN+U by independent particles, moved to HSE06's gap, without excitons, local fields, phonons or spin–orbit coupling", "program": "dft", "known_error": "We have no test on magnets, and in our tests on 54 other crystals with direct gaps over 1.2 eV, it missed the refractive index measured below the gap by 3% on average."}, "notes": ["HSE06 can hold up moments and open a false gap in a compound that is really a metal, as many with one d electron or a mixed valence are.", "The onsets share the error of HSE06's gap. In our tests on 44 magnetic insulators of 3d metals, HSE06 missed the measured gap, mostly an edge of absorption, by 0.7 eV on average, and was usually too wide.", "Coordinates of k are in the reciprocal axes of the conventional cell.", "The remaining notes are on the crystal's structure and ground state.", "Few compounds of Pa have been made, so a missing competing phase is likelier than usual.", "In our tests on oxides, the gap in r²SCAN with a U missed measured ones by 0.5 eV on average, and was about as often too wide as too narrow.", "r²SCAN+U can choose the wrong magnetic order, or give one to a crystal that really has none.", "With a U, an order of the d orbitals can distort a crystal far more than it really does."], "caution": "Some of these results are doubtful; see the notes after them.", "values": {"refractive_index_at_long_wavelengths": 2.24, "electronic_permittivity": 5.03, "refractive_index_at_589_nm": 2.54, "refractive_index_at_589_nm_by_polarisation": {"perpendicular to the ab plane": 2.33, "along b": 2.46, "along a": 2.81}, "birefringence_at_long_wavelengths": 0.1, "birefringence_at_589_nm": 0.479, "abbe_number": null, "onset_of_direct_absorption_at_1_per_μm_eV": 1.8, "onset_above_band_gap_eV": 0.16, "onset_of_direct_absorption_at_10_per_μm_eV": 2.36, "direct_absorption_at_589_nm_per_μm": 0.16, "efficiency_of_an_ideal_solar_cell_0.5_μm_thick_by_direct_absorption_percent": 14.8}, "structure": {"cell": {"a": 9.89, "b": 3.803, "c": 6.998, "beta": 95.23}, "sites": [["Li", "2a", 0, 0, 0], ["Li", "2a", 0.0465, 0, 0.4979], ["Cr", "2a", 0.3332, 0, 0.7001], ["Cr", "2a", 0.6367, 0, 0.8251], ["Pa", "2a", 0.318, 0, 0.1931], ["O", "2a", 0.1602, 0, 0.8436], ["O", "2a", 0.2359, 0, 0.4451], ["O", "2a", 0.4441, 0, 0.9497], ["O", "2a", 0.511, 0, 0.6094], ["O", "2a", 0.6952, 0, 0.0922], ["O", "2a", 0.8003, 0, 0.7253], ["O", "2a", 0.9365, 0, 0.255]], "relaxed_in": "r²SCAN+U (U = 1 eV on Cr)", "starting_structure": "a calculated one from the Alexandria database"}, "ground_state": {"method": "r²SCAN+U", "program": "dft", "energy_above_hull_meV_per_atom": 122, "magnetic_order": "ferromagnetic", "kind_of_order_is_decided_in_this_method": false}, "notes_on_the_results": {"notes": ["Every transition is moved up by 1.41 eV, which makes the least direct gap 1.76 eV, as in HSE06. The band gap in HSE06 is 1.64 eV, and without phonons nothing is absorbed between the two.", "The transition across r²SCAN+U's least direct gap, at the zone-boundary point k = (1, 0, 0), is forbidden or nearly so: its Kane energy 2|p|²/m is under 0.01 eV. No transition at that point up to 3.0 eV higher has a mean Kane energy of 1 eV.", "Some polarisation reaches 1 per μm at 1.76 eV, but from 1.93 to 2.29 eV none does, and only at 2.36 eV do they all. The first polarisation lies along b and the last along c, 90° apart. In between, the strongest absorption falls back to 0.23 per μm, at 1.97 eV.", "Up to 9 eV, the mean ε₂, smoothed by 0.1 eV, has peaks of 4.6 at 2.5 eV, 1.6 at 4.4 eV and 5.3 at 7.0 eV.", "Light of 589 nm lies above the direct gap, so the index there is the real part of a complex one, which we haven't tested and which can change fast with the wavelength. The mean index doesn't rise from 656 nm to 486, where it is 2.40 and 2.33, so it has no Abbe number.", "Sunlight (AM1.5G) offers 24.4 mA/cm² above the band gap of 1.64 eV, of which a film 500 nm thick on a mirror, with no reflection at its front, absorbs 12.2 by direct transitions. With only the radiative loss of a perfect absorber with that gap, a film's efficiency would be 14.8%. That is as uncertain as the absorption near the edge.", "The shift exceeds the gap that it corrects, so the strength of the absorption near the edge is uncertain. Where that absorption is strong, the index is uncertain too, even at long wavelengths. In a magnet one shift for all transitions is crude, and those within an ion's own shell, which colour many such crystals, are missing. If p, d or f levels of Pa form a band edge, spin–orbit coupling mixes them, which can brighten a weak or forbidden transition, though not one that parity forbids, and can shrink the spread between polarisations. r²SCAN+U misplaces the f levels of Pa, so the transitions from or to them are unreliable.", "A weaker band lies below the main absorption, and the onset at 1 per μm may be either's.", "The remaining notes are on the crystal's structure and ground state.", "The crystal's relaxation moved far from the starting structure.", "The crystal's relaxation began in space group Imm2 with 12 atoms in the primitive cell, and didn't keep that symmetry.", "The magnetic order is undecided, since no other order was obtained on this structure."]}, "run_times": {"this_property": ["HSE06 single point with band energies (12 atoms, 64 k-points, bands at 3 k-points, spin-polarised): 3.5 min on 16 vCPUs (Intel Xeon).", "r²SCAN+U single point with independent-particle optics, 2 runs (12 atoms, 324 k-points, spin-polarised): 1.9 min (1 k-point for the optics, 37 empty bands) and 15 min (54 empty bands, k·p interpolation between the k-points) on 16 vCPUs (Intel Xeon).", "Together these used 5.5 vCPU-hours."]}}